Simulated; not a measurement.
{"material": "Mg(0001) on CoSi(110) (FeSi structure)", "family": "metal films on silicides and a germanide", "design": {"metal": "Mg(0001)", "substrate": "CoSi(110)"}, "interface": "Mg(0001) on CoSi(110) (FeSi structure)", "metal_structure": "hcp", "model": "A clean film on a clean face, at 0 K. It is strained to a common cell with at least six of its atoms to a layer, and never to a smaller one or a multiple of that, even where the two lattices match, so it usually meets the face at many different sites. The work of adhesion is the work to part them, or twice the metal's surface energy if that is less. The contact angle follows from it by the Young–Dupré equation.", "method": "r²SCAN+rVV10 with PAW at 450 eV, in the DFT code. The learned potential PET-MAD searched for the face's reconstruction and the film's placing, and DFT relaxed the lowest that it found, with the ceramic's lower half held and the film's outer layers rigid. There is no dipole correction. Each material's crystal and surface energy, and an insulator's band edges, were calculated once beforehand, and aren't among this design's timed runs.", "check_against_measurements": {"summary": "No measurement of wetting was found for these crystals, so the values are unchecked. On insulating oxides and halides, the same method's changes were 0.73 J/m² off, against 0.84 for predicting none.", "properties": {}}, "caution": "Some of these results are doubtful; see the notes after them.", "work_of_adhesion_J_per_m2": 1.33, "work_to_part_J_per_m2": 2.02, "work_to_part_before_sides_relax_J_per_m2": 2.43, "work_to_part_by_PET_MAD_J_per_m2": 1.82, "given_back_as_sides_relax_J_per_m2": {"film": 0.32, "ceramic": 0.09}, "contact_angle_degrees": 0, "metal_surface_energy_J_per_m2": 0.66, "ceramic_surface_energy_mean_of_both_faces_J_per_m2": 2.45, "first_layer_above_highest_ceramic_atom_angstrom": 1.69, "first_layer_to_nearest_ceramic_atom": {"Mg–Si": {"least_angstrom": 2.54, "mean_angstrom": 2.68, "film_atoms": 12, "film_atoms_near_the_least": 12, "near_means_within_angstrom": 0.35}, "Mg–Co": {"least_angstrom": 2.54, "mean_angstrom": 2.81, "film_atoms": 12, "film_atoms_near_the_least": 7, "near_means_within_angstrom": 0.35}}, "in_the_top_angstrom_of_a_cell_of_the_bare_face": "2 Si and 1 Co", "area_angstrom2": 108.3, "film_principal_strains": [0.058, -0.0282], "angle_as_laid_between_film_shortest_in_plane_bond_and_face_shortest_repeat_degrees": 27.9, "k_mesh": [4, 2, 1], "crystals": ["CoSi is indexed in P213, with a = 4.376 Å, as DFT relaxed it. It started from the Crystallography Open Database's entry 1010036, which PET-MAD relaxed first."], "structure_relaxed_by_PET_MAD": {"cell_angstrom": [[-6.188, 0.0, 0.0], [0.0, -17.503, 0.0], [0.0, 0.0, 29.236]], "elements": ["Si", "Si", "Si", "Si", "Co", "Co", "Co", "Co", "Si", "Si", "Si", "Si", "Co", "Co", "Co", "Co", "Co", "Co", "Co", "Co", "Co", "Co", "Co", "Co", "Si", "Si", "Si", "Si", "Si", "Si", "Si", "Si", "Si", "Si", "Si", "Si", "Co", "Co", "Co", "Co", "Si", "Si", "Si", "Si", "Co", "Co", "Co", "Co", "Co", "Co", "Co", "Co", "Co", "Co", "Co", "Co", "Si", "Si", "Si", "Si", "Si", "Si", "Si", "Si", "Si", "Si", "Si", "Si", "Co", "Co", "Co", "Co", "Si", "Si", "Si", "Si", "Co", "Co", "Co", "Co", "Co", "Co", "Co", "Co", "Co", "Co", "Co", "Co", "Si", "Si", "Si", "Si", "Si", "Si", "Si", "Si", "Mg", "Mg", "Mg", "Mg", "Mg", "Mg", "Mg", "Mg", "Mg", "Mg", "Mg", "Mg", "Mg", "Mg", "Mg", "Mg", "Mg", "Mg", "Mg", "Mg", "Mg", "Mg", "Mg", "Mg", "Mg", "Mg", "Mg", "Mg", "Mg", "Mg", "Mg", "Mg", "Mg", "Mg", "Mg", "Mg", "Mg", "Mg", "Mg", "Mg", "Mg", "Mg", "Mg", "Mg", "Mg", "Mg", "Mg", "Mg"], "positions_angstrom": [[-2.959, -10.471, 5.5], [-2.959, -6.095, 5.5], [-2.959, -1.719, 5.5], [-2.959, -14.846, 5.5], [-2.418, -12.638, 6.094], [-2.418, -8.262, 6.094], [-2.418, -3.887, 6.094], [-2.418, -17.014, 6.094], [-0.535, -11.386, 6.042], [-0.535, -7.01, 6.042], [-0.535, -2.634, 6.042], [-0.535, -15.761, 6.042], [-0.067, -9.242, 6.728], [-0.067, -4.866, 6.728], [-0.067, -0.49, 6.728], [-0.067, -13.617, 6.728], [-4.607, -11.379, 6.892], [-4.607, -7.004, 6.892], [-4.607, -2.628, 6.892], [-4.607, -15.755, 6.892], [-2.205, -10.463, 7.656], [-2.205, -6.088, 7.656], [-2.205, -1.712, 7.656], [-2.205, -14.839, 7.656], [-4.101, -9.143, 7.426], [-4.101, -4.767, 7.426], [-4.101, -0.392, 7.426], [-4.101, -13.519, 7.426], [-1.541, -12.705, 8.167], [-1.541, -8.329, 8.167], [-1.541, -3.953, 8.167], [-1.541, -17.08, 8.167], [-6.16, -10.527, 8.536], [-6.16, -6.151, 8.536], [-6.16, -1.776, 8.536], [-6.16, -14.903, 8.536], [-5.522, -12.655, 9.136], [-5.522, -8.279, 9.136], [-5.522, -3.904, 9.136], [-5.522, -17.031, 9.136], [-3.682, -11.343, 9.112], [-3.682, -6.968, 9.112], [-3.682, -2.592, 9.112], [-3.682, -15.719, 9.112], [-3.094, -9.207, 9.768], [-3.094, -4.831, 9.768], [-3.094, -0.456, 9.768], [-3.094, -13.583, 9.768], [-1.54, -11.392, 10.032], [-1.533, -7.026, 10.027], [-1.538, -2.641, 10.031], [-1.532, -15.778, 10.027], [-5.304, -10.457, 10.68], [-5.299, -6.101, 10.662], [-5.299, -1.708, 10.68], [-5.299, -14.854, 10.663], [-0.962, -9.162, 10.681], [-0.961, -4.778, 10.661], [-0.958, -0.411, 10.678], [-0.962, -13.529, 10.661], [-4.661, -12.704, 11.247], [-4.657, -8.338, 11.275], [-4.658, -3.953, 11.248], [-4.654, -17.087, 11.272], [-3.082, -10.513, 11.658], [-3.12, -6.166, 11.593], [-3.073, -1.767, 11.655], [-3.12, -14.918, 11.594], [-2.431, -12.645, 12.154], [-2.437, -8.294, 12.18], [-2.423, -3.894, 12.157], [-2.429, -17.047, 12.178], [-0.547, -11.316, 12.358], [-0.524, -6.974, 12.283], [-0.538, -2.568, 12.355], [-0.521, -15.723, 12.284], [0.006, -9.184, 12.942], [-0.018, -4.822, 12.847], [0.02, -0.435, 12.938], [-0.022, -13.571, 12.846], [-4.592, -11.423, 13.078], [-4.594, -7.048, 13.142], [-4.584, -2.674, 13.085], [-4.591, -15.803, 13.148], [-2.189, -10.451, 13.845], [-2.195, -6.067, 13.622], [-2.162, -1.7, 13.851], [-2.197, -14.821, 13.626], [-4.053, -9.206, 13.771], [-4.112, -4.82, 13.728], [-4.021, -0.461, 13.733], [-4.115, -13.568, 13.729], [-1.652, -12.728, 14.238], [-1.581, -8.18, 14.262], [-1.635, -3.98, 14.247], [-1.557, -16.93, 14.262], [-5.614, -17.551, 15.805], [-8.801, -17.914, 16.43], [-6.96, -20.29, 16.335], [-3.283, -23.786, 15.91], [-10.109, -20.472, 15.724], [-6.297, -23.396, 15.385], [-5.738, -26.407, 15.859], [-4.059, -29.2, 15.721], [-8.855, -26.672, 16.414], [-7.166, -29.143, 16.418], [-6.275, -32.097, 15.383], [-9.42, -32.454, 15.951], [-6.678, -16.26, 18.407], [-9.781, -16.24, 18.675], [-7.895, -19.191, 18.855], [-6.026, -22.16, 18.477], [-4.812, -19.186, 18.455], [-9.145, -22.028, 18.496], [-7.616, -24.858, 18.47], [-6.295, -27.749, 18.697], [-4.533, -25.014, 18.468], [-9.446, -28.204, 18.715], [-8.138, -31.011, 18.568], [-5.068, -30.885, 18.3], [-4.811, -17.392, 21.173], [-7.905, -17.392, 21.173], [-6.358, -20.309, 21.173], [-4.811, -23.226, 21.173], [-9.452, -20.309, 21.173], [-7.905, -23.226, 21.173], [-6.358, -26.143, 21.173], [-4.811, -29.06, 21.173], [-9.452, -26.143, 21.173], [-7.905, -29.06, 21.173], [-6.358, -31.977, 21.173], [-9.452, -31.977, 21.173], [-6.358, -16.419, 23.736], [-9.452, -16.419, 23.736], [-7.905, -19.336, 23.736], [-6.358, -22.254, 23.736], [-4.811, -19.336, 23.736], [-9.452, -22.254, 23.736], [-7.905, -25.171, 23.736], [-6.358, -28.088, 23.736], [-4.811, -25.171, 23.736], [-9.452, -28.088, 23.736], [-7.905, -31.005, 23.736], [-4.811, -31.005, 23.736]]}, "structure_relaxed_by_DFT": {"cell_angstrom": [[-6.188, 0.0, 0.0], [0.0, -17.503, 0.0], [0.0, 0.0, 29.236]], "elements": ["Si", "Si", "Si", "Si", "Co", "Co", "Co", "Co", "Si", "Si", "Si", "Si", "Co", "Co", "Co", "Co", "Co", "Co", "Co", "Co", "Co", "Co", "Co", "Co", "Si", "Si", "Si", "Si", "Si", "Si", "Si", "Si", "Si", "Si", "Si", "Si", "Co", "Co", "Co", "Co", "Si", "Si", "Si", "Si", "Co", "Co", "Co", "Co", "Co", "Co", "Co", "Co", "Co", "Co", "Co", "Co", "Si", "Si", "Si", "Si", "Si", "Si", "Si", "Si", "Si", "Si", "Si", "Si", "Co", "Co", "Co", "Co", "Si", "Si", "Si", "Si", "Co", "Co", "Co", "Co", "Co", "Co", "Co", "Co", "Co", "Co", "Co", "Co", "Si", "Si", "Si", "Si", "Si", "Si", "Si", "Si", "Mg", "Mg", "Mg", "Mg", "Mg", "Mg", "Mg", "Mg", "Mg", "Mg", "Mg", "Mg", "Mg", "Mg", "Mg", "Mg", "Mg", "Mg", "Mg", "Mg", "Mg", "Mg", "Mg", "Mg", "Mg", "Mg", "Mg", "Mg", "Mg", "Mg", "Mg", "Mg", "Mg", "Mg", "Mg", "Mg", "Mg", "Mg", "Mg", "Mg", "Mg", "Mg", "Mg", "Mg", "Mg", "Mg", "Mg", "Mg"], "positions_angstrom": [[-2.959, -10.471, 5.5], [-2.959, -6.095, 5.5], [-2.959, -1.719, 5.5], [-2.959, -14.846, 5.5], [-2.418, -12.638, 6.094], [-2.418, -8.262, 6.094], [-2.418, -3.887, 6.094], [-2.418, -17.014, 6.094], [-0.535, -11.386, 6.042], [-0.535, -7.01, 6.042], [-0.535, -2.634, 6.042], [-0.535, -15.761, 6.042], [-0.067, -9.242, 6.728], [-0.067, -4.866, 6.728], [-0.067, -0.49, 6.728], [-0.067, -13.617, 6.728], [-4.607, -11.379, 6.892], [-4.607, -7.004, 6.892], [-4.607, -2.628, 6.892], [-4.607, -15.755, 6.892], [-2.205, -10.463, 7.656], [-2.205, -6.088, 7.656], [-2.205, -1.712, 7.656], [-2.205, -14.839, 7.656], [-4.101, -9.143, 7.426], [-4.101, -4.767, 7.426], [-4.101, -0.392, 7.426], [-4.101, -13.519, 7.426], [-1.541, -12.705, 8.167], [-1.541, -8.329, 8.167], [-1.541, -3.953, 8.167], [-1.541, -17.08, 8.167], [-6.16, -10.527, 8.536], [-6.16, -6.151, 8.536], [-6.16, -1.776, 8.536], [-6.16, -14.903, 8.536], [-5.522, -12.655, 9.136], [-5.522, -8.279, 9.136], [-5.522, -3.904, 9.136], [-5.522, -17.031, 9.136], [-3.682, -11.343, 9.112], [-3.682, -6.968, 9.112], [-3.682, -2.592, 9.112], [-3.682, -15.719, 9.112], [-3.094, -9.207, 9.768], [-3.094, -4.831, 9.768], [-3.094, -0.456, 9.768], [-3.094, -13.583, 9.768], [-1.542, -11.381, 10.049], [-1.535, -7.02, 10.04], [-1.538, -2.63, 10.049], [-1.534, -15.771, 10.042], [-5.304, -10.455, 10.681], [-5.298, -6.104, 10.661], [-5.297, -1.706, 10.681], [-5.297, -14.856, 10.666], [-0.966, -9.156, 10.682], [-0.964, -4.776, 10.659], [-0.959, -0.405, 10.681], [-0.965, -13.527, 10.66], [-4.666, -12.702, 11.24], [-4.663, -8.332, 11.27], [-4.661, -3.951, 11.241], [-4.655, -17.081, 11.271], [-3.092, -10.51, 11.654], [-3.125, -6.164, 11.594], [-3.079, -1.766, 11.651], [-3.121, -14.918, 11.6], [-2.45, -12.647, 12.144], [-2.457, -8.292, 12.176], [-2.44, -3.899, 12.148], [-2.441, -17.046, 12.18], [-0.559, -11.308, 12.347], [-0.529, -6.969, 12.278], [-0.548, -2.56, 12.346], [-0.521, -15.716, 12.286], [-0.013, -9.176, 12.946], [-0.024, -4.818, 12.847], [0.014, -0.43, 12.944], [-0.03, -13.562, 12.852], [-4.596, -11.432, 13.085], [-4.595, -7.056, 13.153], [-4.582, -2.683, 13.09], [-4.587, -15.813, 13.167], [-2.203, -10.436, 13.853], [-2.192, -6.06, 13.628], [-2.165, -1.689, 13.862], [-2.192, -14.811, 13.638], [-4.08, -9.21, 13.759], [-4.113, -4.82, 13.696], [-4.031, -0.468, 13.724], [-4.116, -13.569, 13.704], [-1.661, -12.697, 14.225], [-1.616, -8.175, 14.251], [-1.639, -3.962, 14.233], [-1.567, -16.926, 14.254], [-5.588, -17.492, 15.828], [-8.8, -17.905, 16.428], [-6.926, -20.226, 16.28], [-3.285, -23.788, 15.912], [-10.098, -20.456, 15.714], [-6.29, -23.388, 15.361], [-5.796, -26.414, 15.864], [-4.145, -29.196, 15.729], [-8.938, -26.672, 16.395], [-7.274, -29.13, 16.45], [-6.287, -32.07, 15.385], [-9.448, -32.464, 15.961], [-6.665, -16.272, 18.426], [-9.758, -16.26, 18.676], [-7.925, -19.214, 18.83], [-6.066, -22.169, 18.435], [-4.839, -19.182, 18.439], [-9.178, -22.045, 18.487], [-7.632, -24.89, 18.461], [-6.193, -27.762, 18.66], [-4.542, -25.001, 18.462], [-9.375, -28.226, 18.7], [-8.123, -31.051, 18.58], [-5.054, -30.89, 18.298], [-4.816, -17.394, 21.153], [-7.91, -17.394, 21.153], [-6.363, -20.311, 21.153], [-4.816, -23.228, 21.153], [-9.457, -20.311, 21.153], [-7.91, -23.228, 21.153], [-6.363, -26.146, 21.153], [-4.816, -29.063, 21.153], [-9.457, -26.146, 21.153], [-7.91, -29.063, 21.153], [-6.363, -31.98, 21.153], [-9.457, -31.98, 21.153], [-6.363, -16.422, 23.715], [-9.457, -16.422, 23.715], [-7.91, -19.339, 23.715], [-6.363, -22.256, 23.715], [-4.816, -19.339, 23.715], [-9.457, -22.256, 23.715], [-7.91, -25.173, 23.715], [-6.363, -28.09, 23.715], [-4.816, -25.173, 23.715], [-9.457, -28.09, 23.715], [-7.91, -31.007, 23.715], [-4.816, -31.007, 23.715]]}, "work_of_adhesion_is_capped": "The calculated work to part is larger than the metal's own work of cohesion, so the work of adhesion is the latter. The work to part is the interface's, and a margin of under about 0.1 J/m² doesn't settle which would break first.", "notes_on_the_results": {"warnings": ["The first layer's atoms have moved sideways against one another by 0.8 Å in rms, so that layer has turned or rearranged under the rest of the film, and the results are for that structure. In PET-MAD this placing takes 1.82 J/m² to part, against a median of 1.82 for all 16."]}, "run_times": ["search of a film's placings with PET-MAD (144 atoms): 166 s on 16 vCPUs (AMD EPYC).", "r²SCAN+rVV10 relaxation of a slab, 5 runs (48 to 144 atoms): 36 to 763 s each on 16 vCPUs (AMD EPYC, Intel Xeon)."]}